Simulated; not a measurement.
{"formula": "SrGa2Sb2O7", "space_group": "R32", "property": "band gap", "method": {"name": "HSE06, without phonons or spin–orbit coupling, but for the values that name the coupling", "program": "dft"}, "notes": ["HSE06's band edges were sought on its k-mesh, at points where the ground state's bands lie at or near their edges, and where its own levels pointed to a narrower gap. So a place that symmetry doesn't fix is usually taken from those bands, and is only rough.", "The change that spin–orbit coupling makes to the gap is from HSE06 made self-consistent with it.", "Coordinates of k are in the reciprocal axes of the conventional cell."], "structure": {"cell": {"a": 5.422, "c": 23.914}, "sites": [["Sr", "3a", 0, 0, 0], ["Ga", "6c", 0, 0, 0.4249], ["Sb", "6c", 0, 0, 0.2232], ["O", "3b", 0, 0, 0.5], ["O", "18f", 0.0102, 0.6267, 0.9343]], "relaxed_in": "r²SCAN", "starting_structure": "a calculated one, made by putting other elements into a structure from the Materials Project or the Crystallography Open Database and relaxing it with the learned potential PET-OMat"}, "values": {"band_gap_eV": 4.33, "gap_type": "indirect", "valence_top_at": "Γ", "conduction_bottom_at": "near k = (0.33, 0.33, 0)", "least_direct_gap_eV": 4.59, "least_direct_gap_at": "near k = (0.3, 0.37, 0.4)", "band_gap_with_spin_orbit_eV": 4.32, "least_direct_gap_with_spin_orbit_eV": 4.58}, "ground_state": {"method": "r²SCAN", "program": "dft", "energy_above_hull_meV_per_atom": 32, "band_gap_eV": 3.63, "band_gap_with_spin_orbit_eV": 3.61, "magnetic_order": "none"}, "notes_on_the_results": {"on_the_method": {"known_error": "In our tests on crystals other than halides to which it gave 4 to 6 eV, HSE06 missed 14 measured band gaps by 0.4 eV on average, nearly always too narrow, and 28 edges of absorption by as much, either way."}}, "run_times": {"this_property": ["HSE06 single point with band energies, 2 runs (12 atoms, bands at 2 k-points): 22 s (25 k-points) and 23 s (36 k-points) on 16 vCPUs (AMD EPYC).", "HSE06+SOC single point with band energies (12 atoms, 25 k-points, bands at 2 k-points): 2.2 min on 16 vCPUs (AMD EPYC).", "Together these used 47 vCPU-minutes."]}}